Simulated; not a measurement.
{"formula": "Ca2CuAl7", "space_group": "P-4m2", "property": "electric field gradients and quadrupole couplings", "method": {"name": "r²SCAN", "program": "dft", "known_error": "In our tests on 74 crystals, 83 quadrupole couplings of various elements lay typically 10% from the measured ones, and within 25% four times in five, though small ones can be far off."}, "notes": ["The gradients are for atoms at rest. Vzz is the tensor's principal value of largest size. A coupling is the size of eQVzz/h, for the isotope's tabulated quadrupole moment Q (Stone, IAEA, INDC(NDS)-0833, 2021). A site's number counts its element's sites in the structure's order."], "caution": "Some of these results are doubtful; see the notes after them.", "values": {"sites": {"Ca": {"Vzz_1e21_V_per_m2": 0.95, "asymmetry": 0.49, "isotope": "43Ca", "quadrupole_coupling_size_MHz": 0.934, "highest_NQR_line_MHz": 0.195}, "Cu": {"Vzz_1e21_V_per_m2": -1.66, "asymmetry": 0.0, "Vzz_axis": "along c", "isotope": "63Cu", "quadrupole_coupling_size_MHz": 8.8, "highest_NQR_line_MHz": 4.4}, "Al1": {"Vzz_1e21_V_per_m2": -1.36, "asymmetry": 0.0, "isotope": "27Al", "quadrupole_coupling_size_MHz": 4.83, "highest_NQR_line_MHz": 1.45}, "Al2": {"Vzz_1e21_V_per_m2": -1.26, "asymmetry": 0.0, "isotope": "27Al", "quadrupole_coupling_size_MHz": 4.47, "highest_NQR_line_MHz": 1.34}, "Al3": {"Vzz_1e21_V_per_m2": -1.35, "asymmetry": 0.0, "isotope": "27Al", "quadrupole_coupling_size_MHz": 4.77, "highest_NQR_line_MHz": 1.43}, "Al4": {"Vzz_1e21_V_per_m2": -1.5, "asymmetry": 0.07, "isotope": "27Al", "quadrupole_coupling_size_MHz": 5.33, "highest_NQR_line_MHz": 1.6}, "Al5": {"Vzz_1e21_V_per_m2": 0.48, "asymmetry": 0.37, "isotope": "27Al", "quadrupole_coupling_size_MHz": 1.72, "highest_NQR_line_MHz": 0.502}}}, "structure": {"cell": {"a": 4.208, "c": 11.324}, "sites": [["Ca", "2g", 0, 0.5, 0.2387], ["Cu", "1a", 0, 0, 0], ["Al", "1b", 0.5, 0.5, 0], ["Al", "1c", 0.5, 0.5, 0.5], ["Al", "1d", 0, 0, 0.5], ["Al", "2g", 0, 0.5, 0.6437], ["Al", "2g", 0, 0.5, 0.8712]], "relaxed_in": "r²SCAN", "starting_structure": "a calculated one from the Alexandria database"}, "ground_state": {"method": "r²SCAN", "program": "dft", "energy_above_hull_meV_per_atom": 50, "magnetic_order": "none"}, "notes_on_the_results": {"notes": ["At Cu, a coarser mesh of k-points changes the gradient by 6%.", "By Löwdin's projections, Cu's d orbitals hold 9.72 electrons, and dxy + dx²−y² − (dxz + dyz)/2 − dz² is +0.01, with z along the axis of Vzz. These counts move charge from anions to cations, so they compare only between sites with like neighbours, and to about 0.03 electron. A positive imbalance makes Vzz more positive, but uneven p orbitals, which aren't counted, often outweigh it.", "At Ca, Al1, Al2, Al3, Al4 and Al5, a coarser mesh of k-points may change the gradient by up to a quarter, or by 0.04 × 10²¹ V/m² where it is small."]}, "run_times": {"this_property": ["r²SCAN single point with electric field gradients, 2 runs (10 atoms): 9 s (968 k-points) and 13 s (1,960 k-points) on 16 vCPUs (AMD EPYC).", "r²SCAN single point (10 atoms, 432 k-points): 18 s on 4 vCPUs (AMD EPYC).", "Together these used 7.1 vCPU-minutes."]}}